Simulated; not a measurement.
{"formula": "Zr2O(PO4)2", "space_group": "Cmce", "property": "electric field gradients and quadrupole couplings", "method": {"name": "r²SCAN", "program": "dft", "known_error": "In our tests on 74 crystals, 83 quadrupole couplings of various elements lay typically 10% from the measured ones, and within 25% four times in five, though small ones can be far off."}, "notes": ["The gradients are for atoms at rest. Vzz is the tensor's principal value of largest size. A coupling is the size of eQVzz/h, for the isotope's tabulated quadrupole moment Q (Stone, IAEA, INDC(NDS)-0833, 2021). A site's number counts its element's sites in the structure's order.", "The remaining notes are on the crystal's structure and ground state.", "The gap in r²SCAN is typically 20 to 30% too narrow, by our tests."], "caution": "Some of these results are doubtful; see the notes after them.", "structure": {"cell": {"a": 6.665, "b": 8.704, "c": 11.923}, "sites": [["Zr", "8f", 0, 0.2057, 0.0626], ["P", "8f", 0, 0.1067, 0.3533], ["O", "4a", 0, 0, 0], ["O", "8f", 0, 0.0632, 0.6229], ["O", "8f", 0, 0.1384, 0.229], ["O", "16g", 0.1753, 0.1903, 0.415]], "relaxed_in": "r²SCAN", "starting_structure": "a measured one from the Crystallography Open Database"}, "values": {"sites": {"Zr": {"Vzz_1e21_V_per_m2": -11.8, "asymmetry": 0.13, "isotope": "91Zr", "quadrupole_coupling_size_MHz": 50.0, "highest_NQR_line_MHz": 15.0}, "P": {"Vzz_1e21_V_per_m2": 2.64, "asymmetry": 0.77}, "O1": {"Vzz_1e21_V_per_m2": -1.08, "asymmetry": 0.87, "Vzz_axis": "towards a neighbouring Zr", "isotope": "17O", "quadrupole_coupling_size_MHz": 0.67, "highest_NQR_line_MHz": 0.181}, "O2": {"Vzz_1e21_V_per_m2": 9.19, "asymmetry": 0.22, "Vzz_axis": "towards a neighbouring P", "isotope": "17O", "quadrupole_coupling_size_MHz": 5.69, "highest_NQR_line_MHz": 1.69}, "O3": {"Vzz_1e21_V_per_m2": 9.78, "asymmetry": 0.16, "Vzz_axis": "towards a neighbouring P", "isotope": "17O", "quadrupole_coupling_size_MHz": 6.06, "highest_NQR_line_MHz": 1.81}, "O4": {"Vzz_1e21_V_per_m2": 8.55, "asymmetry": 0.56, "Vzz_axis": "towards a neighbouring P", "isotope": "17O", "quadrupole_coupling_size_MHz": 5.29, "highest_NQR_line_MHz": 1.51}}}, "ground_state": {"method": "r²SCAN", "program": "dft", "energy_above_hull_meV_per_atom": 0, "magnetic_order": "none"}, "notes_on_the_results": {"notes": ["By Löwdin's projections, O2's p orbital along the axis of Vzz holds 1.56 electrons, and the two across it 1.78 each on average; O3's p orbital along the axis of Vzz holds 1.54 electrons, and the two across it 1.78 each on average; O4's p orbital along the axis of Vzz holds 1.55 electrons, and the two across it 1.76 each on average. These counts move charge from anions to cations, so they compare only between sites with like neighbours, and to about 0.03 electron. They can explain a change of tens of percent in a gradient, but no smaller one.", "Where the asymmetry is near 1, Vzz's sign and axis say little."]}, "run_times": {"this_property": ["r²SCAN single point with electric field gradients (26 atoms, 144 k-points): 12 s on 16 vCPUs (AMD EPYC).", "r²SCAN single point (26 atoms, 144 k-points): 15 s on 16 vCPUs (Intel Xeon).", "Together these used 7.2 vCPU-minutes."]}}